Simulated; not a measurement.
{"formula": "Tl3Mg2Cl7", "space_group": "Cmmm", "property": "Bader charges", "method": {"name": "r²SCAN+rVV10, with Bader's analysis of the density", "program": "our DFT code", "known_error": "In our tests on over 100 crystals, our DFT code's and VASP's mean charges of an element differed by 0.01 e in the median, and by about 0.3 e at most, in perchlorates, where our DFT code's match a calculation with all the electrons."}, "notes": ["A Bader charge is not an oxidation state: in a salt it's usually smaller, and in an alloy it also counts how the atoms share the space.", "Our own script averages the atoms' charges, and gives any maximum of the density on a bond between two like atoms of a non-metal or metalloid to those atoms.", "The values leave out spin–orbit coupling.", "The remaining notes are on the crystal's structure and ground state.", "Without spin–orbit coupling, the gap in r²SCAN+rVV10 of a halide of Tl or Pb is typically about 10% too narrow.", "With spin–orbit coupling a gap in r²SCAN+rVV10 is usually too narrow, so it needn't be nearer the real one than the gap without."], "caution": "The crystal's structure or ground state is in some doubt; see the notes after the results.", "structure": {"cell": {"a": 4.981, "b": 24.718, "c": 4.858}, "sites": [["Tl", "2a", 0, 0, 0], ["Tl", "4i", 0, 0.1903, 0], ["Mg", "4j", 0, 0.3979, 0.5], ["Cl", "2c", 0.5, 0, 0.5], ["Cl", "4i", 0, 0.4011, 0], ["Cl", "4j", 0, 0.0985, 0.5], ["Cl", "4j", 0, 0.3001, 0.5]], "relaxed_in": "r²SCAN+rVV10", "starting_structure": "a calculated one from the Alexandria database"}, "values": {"mean_charges_e": {"Tl": 0.78, "Mg": 1.74, "Cl": -0.83}, "mean_basin_volumes_Å3": {"Tl": 30.2, "Mg": 5.3, "Cl": 28.3}}, "ground_state": {"method": "r²SCAN+rVV10", "program": "our DFT code", "energy_above_hull_meV_per_atom": 21, "magnetic_order": "none"}, "notes_on_the_results": {"notes": ["The remaining notes are on the crystal's structure and ground state.", "The crystal's strongest bonds, judged by their lengths, formed layers before its relaxation, and now form a three-dimensional network."]}, "run_times": {"this_property": ["Our DFT code, r²SCAN+rVV10 single point with Bader charges (12 atoms, 128 k-points): 24 s on 4 vCPUs (Intel Xeon)."]}}